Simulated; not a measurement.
{"formula": "CsPrTiS4", "space_group": "P2_1/m", "property": "band gap", "method": {"name": "HSE06, without phonons or spin–orbit coupling", "program": "our DFT code", "known_error": "In our tests on six semiconductors with 4f electrons in the core, HSE06's gap was narrower than the measured one, mostly an edge of absorption, by 0.35 eV on average and by up to 0.6."}, "notes": ["HSE06's band edges were sought on its k-mesh, at points where the ground state's bands lie at or near their edges, and where its own levels pointed to a narrower gap. So a place that symmetry doesn't fix is usually taken from those bands, and is only rough.", "Real 4f levels can lie within the gap, and absorb light below it.", "Coordinates of k are in the reciprocal axes of the conventional cell.", "The remaining notes are on the crystal's structure and ground state.", "Pr is calculated as trivalent, with its 4f electrons held in the core, so their moment and levels are left out. Its PAW file is pslibrary's, regenerated with an added f projector that was set by agreement with VASP."], "values": {"band_gap_eV": 3.1, "gap_type": "indirect", "valence_top_at": "near k = (0.31, 0, 0.26)", "conduction_bottom_at": "zone-boundary point k = (0.5, 0, 0)", "least_direct_gap_eV": 3.14, "least_direct_gap_at": "near k = (0.33, 0, 0)"}, "structure": {"cell": {"a": 6.729, "b": 6.755, "c": 9.463, "beta": 109.08}, "sites": [["Cs", "2e", 0.2256, 0.25, 0.438], ["Pr", "2e", 0.2752, 0.25, 0.9536], ["Ti", "2e", 0.715, 0.25, 0.8283], ["S", "2e", 0.9209, 0.25, 0.0662], ["S", "2e", 0.9167, 0.25, 0.6815], ["S", "4f", 0.5125, 0.0057, 0.2048]], "relaxed_in": "r²SCAN+rVV10", "starting_structure": "a calculated one from the Alexandria database"}, "ground_state": {"method": "r²SCAN+rVV10", "program": "our DFT code", "energy_above_hull_meV_per_atom": 11, "band_gap_eV": 2.47, "magnetic_order_without_4f_moments": "none"}, "notes_on_the_results": {"notes": ["At their nearest, the two edges' k-points lie 0.22 Å⁻¹ apart."]}, "run_times": {"this_property": ["Our DFT code, HSE06 single point with band energies (14 atoms, 24 k-points, bands at 9 k-points): 3.9 min on 16 vCPUs (Intel Xeon)."]}}